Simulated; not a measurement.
{"formula": "Sc5Zn2Sb", "space_group": "I4/mcm", "property": "magnetic ground state among collinear orders", "method": {"name": "r²SCAN", "program": "dft", "known_error": "On metals with no moment on V to Ni or in an f shell in our tests, it told rightly whether a magnet has a net moment or is an antiferromagnet in 4 of 7, gave moments to 7 of 18 that have no magnetic order, and made weak magnets' moments several times too large. Its competing phases and elements may have used any of our builds. Put on one zero, their energies agreed within 0.13 meV per atom in nine of ten, but about one magnetic run in fifty ended in another state."}, "notes": ["The values leave out spin–orbit coupling."], "structure": {"cell": {"a": 7.499, "c": 12.048}, "sites": [["Sc", "4c", 0, 0, 0], ["Sc", "16l", 0.1556, 0.6556, 0.1449], ["Zn", "8h", 0.3644, 0.8644, 0], ["Sb", "4a", 0, 0, 0.25]], "relaxed_in": "r²SCAN", "starting_structure": "a calculated one from the Alexandria database"}, "values": {"magnetic_order": "none", "kind_of_order_is_decided_in_this_method": true, "net_moment_μB_per_formula_unit": 0.0}, "ground_state": {"method": "r²SCAN", "program": "dft", "energy_above_hull_meV_per_atom": 15}, "notes_on_the_results": {"notes": ["No lower state came from starting with parallel or opposed spins. The first, coarse run had moments, which died in the relaxation."]}}